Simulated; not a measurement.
{"formula": "TiMn2Rh3", "space_group": "P4/mmm", "property": "magnetocrystalline anisotropy and orbital moments", "method": {"name": "r²SCAN with spin–orbit coupling, in the projected form, by second variation, summed by tetrahedra", "program": "dft", "known_error": "On 20 ferromagnetic metals in our tests, given their measured structures and orders, it had the measured easy direction for 16 and the anisotropy constant within a factor of two for 10, but another order can reverse its sign. r²SCAN has no unique form for spins that can tilt. On 60 random magnets with small cells, in the DFT code but with smearing, older PAW data and coarser k-meshes, the spin–orbit part in its multicollinear form, which we trust less, differed from the projected form's by a median of 21%, and had the other sign for 6. In the projected form, second variation came within 10% of self-consistent runs for 56 of the 58 of those that had both."}, "notes": ["These values belong to the calculated collinear order, which may well not be the real one, and another order would have others.", "The anisotropy is for 0 K, and includes the dipolar energy. We haven't tested the orbital moments against measurements.", "An element's sites are numbered as they come in the structure.", "The remaining notes are on the crystal's structure and ground state.", "r²SCAN can give a metal moments that are too large, or that the real one lacks, and can choose the wrong order.", "r²SCAN's large moments on Mn made several metals' volumes over 5% too large in our tests."], "values": {"anisotropy_constant_MJ_per_m3": -2.49, "anisotropy_energy_meV_per_magnetic_atom": -0.67, "easy_plane_at_right_angles_to": "c", "direction_is_clear_of_the_k_point_error": true, "orbital_moments_μB": {"spins along c": {"Mn": 0.013, "Rh1": 0.026, "Rh2": 0.022}, "spins along a": {"Mn": 0.018, "Rh1": 0.006, "Rh2": 0.02}}}, "structure": {"cell": {"a": 3.086, "c": 9.024}, "sites": [["Ti", "1a", 0, 0, 0], ["Mn", "2g", 0, 0, 0.3381], ["Rh", "1d", 0.5, 0.5, 0.5], ["Rh", "2h", 0.5, 0.5, 0.1603]], "relaxed_in": "r²SCAN", "starting_structure": "a calculated one from the Alexandria database"}, "ground_state": {"method": "r²SCAN", "program": "dft", "energy_above_hull_meV_per_atom": 26, "magnetic_order": "antiferromagnetic"}, "notes_on_the_results": {"notes": ["In the calculated order, spins are parallel out to 5.25 Å, and opposed in all of the Mn–Mn pairs at 6.10 Å and in none at 6.17 Å. The real crystal's pattern can be another.", "Spin–orbit coupling is added to the collinear state by second variation. In r²SCAN the spin moments within atomic spheres are Mn ±3.95, Rh1 ±0.58, Rh2 ±0.44 μB. The magnetic atoms are taken to be those of Mn.", "The spins lie in the plane at right angles to c. Along c they cost 0.67 meV per magnetic atom more, so K = −2.49 MJ/m³, to within about 0.03 from the k-points and how they are summed.", "In meV per magnetic atom, the energy along a less that along c is made of −0.45 from spin–orbit coupling in second variation with smearing, +0.02 from removing the smearing and −0.24 from the dipolar fields between the atoms (without a sample's shape). Half the change in each element's spin–orbit energy is Ti +0.01, Mn +0.06, Rh −0.50. That splits what two elements cause together equally between them, and would add up to the first part if second order were exact.", "Orbital moments are means over a site's atoms, projected on orthogonalised (Löwdin) atomic orbitals, in second variation, and positive where parallel to the atom's spin.", "The dipolar part is summed over the spin density of the run without spin–orbit coupling. It leaves out each atom's field on itself, taking an atom to be all the points that lie nearest to it.", "In its projected form, r²SCAN sees the spin density only along the direction that is being tested, so a tilt of the spins away from that direction has no exchange field.", "The finest k-mesh has 1,936 points. The directions' energies are summed on it by tetrahedra, which have no smearing but converge more slowly with the k-mesh. The density, the spin and orbital moments and the elements' shares have a Gaussian smearing of 0.1 eV. The PAW data and the cutoff, of 528 eV, are the defaults of the DFT code.", "The remaining notes are on the crystal's structure and ground state.", "The crystal lies 26 meV per atom above another structure of this formula, one built by analogy with a form of TiRh₃In₂, in space group Cmmm."]}, "run_times": {"this_property": ["r²SCAN single point (12 atoms, 242 k-points, spin-polarised): 28 s on 4 vCPUs (Intel Xeon).", "NumPy and SciPy, dipolar sum over the spin density: 6 s on 4 vCPUs (Intel Xeon).", "r²SCAN single point with force-theorem magnetic anisotropy, continued from the converged state, 2 runs (12 atoms, 242 k-points, spin-polarised): 90 s and 4.8 min (1,936-point k-mesh for the non-self-consistent bands) on 4 vCPUs (Intel Xeon).", "Together these used 27 vCPU-minutes."]}}